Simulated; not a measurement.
{"formula": "Ba2Au6ZnAl", "space_group": "R-3m", "property": "Bader charges", "method": {"name": "r²SCAN, with Bader's analysis of the density", "program": "our DFT code", "known_error": "In our tests on over 100 crystals, our DFT code's and VASP's mean charges of an element differed by 0.01 e in the median, and by about 0.3 e at most, in perchlorates, where our DFT code's match a calculation with all the electrons."}, "notes": ["A Bader charge is not an oxidation state: in a salt it's usually smaller, and in an alloy it also counts how the atoms share the space.", "Our own script averages the atoms' charges, and gives any maximum of the density on a bond between two like atoms of a non-metal or metalloid to those atoms.", "Electrons between the atoms, as in an electride, count as an atom's unless the density has a maximum there.", "The values leave out spin–orbit coupling."], "structure": {"cell": {"a": 6.86, "c": 17.914}, "sites": [["Ba", "6c", 0, 0, 0.2821], ["Au", "18h", 0.1399, 0.8601, 0.1105], ["Zn", "3a", 0, 0, 0], ["Al", "3b", 0, 0, 0.5]], "relaxed_in": "r²SCAN", "starting_structure": "a calculated one from the Alexandria database"}, "values": {"mean_charges_e": {"Ba": 1.41, "Au": -0.89, "Zn": 0.47, "Al": 2.02}, "mean_basin_volumes_Å3": {"Ba": 27.8, "Au": 28.0, "Zn": 13.8, "Al": 6.1}}, "ground_state": {"method": "r²SCAN", "program": "our DFT code", "energy_above_hull_meV_per_atom": 53, "magnetic_order": "none"}, "run_times": {"this_property": ["Our DFT code, r²SCAN single point with Bader charges (10 atoms, 7×7×7 k-mesh): 32 s on 4 vCPUs (AMD EPYC)."]}}